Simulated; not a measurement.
{"formula": "ZnNi2O4", "space_group": "I4_1/a", "property": "phonon spectrum", "method": {"name": "harmonic phonons by finite displacements in r²SCAN+U", "program": "The DFT code for the forces and phonopy 4.13 for the interpolation, with our own scripts for the force constants and sums", "known_error": "In our tests of r²SCAN on magnetic insulators, mostly with a U, the highest optical frequency at Γ, without any longitudinal shift, was typically 1% from the measured one and at worst 35% (17 crystals), and the entropy, which lacks the spins' part, up to 22% too low (4)."}, "notes": ["The force constants are from frozen waves at 8 distinct wavevectors, on a superlattice that is at least 11 Å across.", "Its magnetic state has less symmetry than its space group, as has any distortion that comes with it, which can split modes, and where it makes two kinds of one named point, the softer is listed.", "The sums over the modes are given whether or not the crystal survives to each temperature, and leave out anharmonicity, thermal expansion and the spins' part.", "An instability between the calculated wavevectors could be missed, as could a weak one to a uniform strain.", "The Debye temperature is that of a Debye spectrum with the same mean frequency, and can lie far from the usual one, which rests on the sound waves.", "The dispersion's lines are in the reciprocal axes of the conventional cell, and run from Γ up to the wave that doubles the primitive cell. A point with * is interpolated, which is least sure for the lowest branches, and can make a real mode imaginary. The moments make some equivalent directions unlike. Each line is only one of those, and its indices don't say which. Without the LO–TO splitting, its longitudinal modes may be too low at ζ = 0, and any interpolated point is less sure.", "Wavevectors q are in the reciprocal axes of the conventional cell.", "The remaining notes are on the crystal's structure and ground state.", "In our tests on oxides, the gap in r²SCAN with a U missed measured ones by 0.5 eV on average, and was about as often too wide as too narrow.", "r²SCAN+U can choose the wrong magnetic order, or give one to a crystal that really has none."], "caution": "Some of these results are doubtful; see the notes after them.", "structure": {"origin_choice": 2, "cell": {"a": 5.861, "c": 8.013}, "sites": [["Zn", "4a", 0, 0.25, 0.125], ["Ni", "8d", 0, 0, 0.5], ["O", "16f", 0.0225, 0.0224, 0.7356]], "relaxed_in": "r²SCAN+U (U = 2.4 eV on Ni)", "starting_structure": "a calculated one from the Materials Project"}, "values": {"has_imaginary_modes": false, "highest_frequency_cm-1": 679, "optical_frequencies_at_gamma_cm-1": [169, 169, 173, 176, 181, 181, 196, 215, 215, 281, 298, 306, 322, 322, 332, 337, 337, 370, 396, 411, 431, 431, 444, 444, 461, 467, 474, 556, 560, 560, 566, 573, 573, 585, 631, 631, 640, 658, 668], "frequencies_at_zone_boundary_cm-1": {"q = (1/2, 0, 1/2)": [92, 99, 124, 129, 161, 179, 186, 190, 200, 231, 238, 253, 258, 267, 267, 312, 329, 338, 355, 365, 384, 394, 397, 405, 439, 445, 456, 484, 486, 499, 542, 549, 552, 558, 569, 591, 596, 604, 618, 628, 648, 679], "q = (1/2, 1/2, 0)": [125, 125, 139, 139, 172, 172, 178, 178, 229, 229, 248, 248, 263, 263, 272, 272, 335, 335, 347, 347, 373, 373, 418, 418, 435, 435, 461, 461, 503, 503, 540, 540, 567, 567, 577, 577, 609, 609, 624, 624, 643, 643], "q = (0, 0, 1)": [133, 133, 139, 139, 178, 178, 185, 185, 235, 235, 252, 252, 259, 259, 268, 268, 316, 316, 390, 390, 390, 390, 415, 415, 419, 419, 487, 487, 504, 504, 532, 532, 576, 576, 584, 584, 601, 601, 622, 622, 636, 636]}, "dispersion_cm-1": {"(ζ, 0, 0)": {"ζ = 0": [0, 0, 0, 169, 169, 173, 176, 181, 181, 196, 215, 215, 281, 298, 306, 322, 322, 332, 337, 337, 370, 396, 411, 431, 431, 444, 444, 461, 467, 474, 556, 560, 560, 566, 573, 573, 585, 631, 631, 640, 658, 668], "ζ = 1/2*": [86, 109, 142, 151, 167, 168, 184, 189, 199, 212, 215, 246, 251, 274, 311, 313, 315, 336, 352, 355, 372, 394, 400, 424, 429, 450, 452, 476, 487, 497, 530, 549, 569, 569, 575, 576, 591, 612, 624, 627, 651, 661], "ζ = 1": [133, 133, 139, 139, 178, 178, 185, 185, 235, 235, 252, 252, 259, 259, 268, 268, 316, 316, 390, 390, 390, 390, 415, 415, 419, 419, 487, 487, 504, 504, 532, 532, 576, 576, 584, 584, 601, 601, 622, 622, 636, 636]}, "(ζ, ζ, 0)": {"ζ = 0": [0, 0, 0, 169, 169, 173, 176, 181, 181, 196, 215, 215, 281, 298, 306, 322, 322, 332, 337, 337, 370, 396, 411, 431, 431, 444, 444, 461, 467, 474, 556, 560, 560, 566, 573, 573, 585, 631, 631, 640, 658, 668], "ζ = 1/4*": [75, 77, 124, 151, 159, 168, 183, 184, 189, 211, 220, 231, 271, 280, 308, 312, 331, 334, 338, 340, 379, 382, 401, 425, 443, 445, 453, 457, 477, 491, 542, 556, 562, 571, 571, 579, 585, 621, 630, 631, 657, 658], "ζ = 1/2": [125, 125, 139, 139, 172, 172, 178, 178, 229, 229, 248, 248, 263, 263, 272, 272, 335, 335, 347, 347, 373, 373, 418, 418, 435, 435, 461, 461, 503, 503, 540, 540, 567, 567, 577, 577, 609, 609, 624, 624, 643, 643]}, "(0, 0, ζ)": {"ζ = 0": [0, 0, 0, 169, 169, 173, 176, 181, 181, 196, 215, 215, 281, 298, 306, 322, 322, 332, 337, 337, 370, 396, 411, 431, 431, 444, 444, 461, 467, 474, 556, 560, 560, 566, 573, 573, 585, 631, 631, 640, 658, 668], "ζ = 1/2*": [84, 84, 132, 152, 152, 164, 194, 196, 196, 213, 215, 215, 267, 295, 310, 310, 316, 348, 361, 361, 361, 380, 422, 422, 425, 450, 463, 467, 467, 520, 544, 544, 554, 577, 577, 578, 586, 622, 623, 623, 654, 668], "ζ = 1": [133, 133, 139, 139, 178, 178, 185, 185, 235, 235, 252, 252, 259, 259, 268, 268, 316, 316, 390, 390, 390, 390, 415, 415, 419, 419, 487, 487, 504, 504, 532, 532, 576, 576, 584, 584, 601, 601, 622, 622, 636, 636]}}, "density_of_states": {"bin_width_cm-1": 40, "percent_of_modes": [0, 1, 3, 6, 10, 7, 6, 6, 7, 7, 7, 6, 5, 6, 11, 8, 4]}, "mean_frequency_cm-1": 383, "mean_frequency_by_element_cm-1": {"Zn": 188, "Ni": 309, "O": 469}, "debye_temperature_of_the_mean_frequency_K": 735, "widest_gap_cm-1": 0, "zero_point_energy_meV_per_atom": 71.3, "vibrational_free_energy_meV_per_atom": {"50 K": 71, "100 K": 70, "200 K": 64, "298 K": 50, "600 K": -26, "1000 K": -182}, "vibrational_entropy_J_per_K_mol_atoms": {"50 K": 0.6, "100 K": 3.0, "200 K": 9.9, "298 K": 16.4, "600 K": 31.2, "1000 K": 43.3}, "isochoric_heat_capacity_J_per_K_mol_atoms": {"50 K": 1.6, "100 K": 6.1, "200 K": 14.0, "298 K": 18.5, "600 K": 23.0, "1000 K": 24.2}, "isochoric_specific_heat_at_298_K_J_per_g_K": 0.526, "mean_on_site_force_constant_N_per_m": {"Zn": 165, "Ni": 401, "O": 225}, "rms_displacement_along_one_axis_at_298_K_Å": {"Zn": 0.072, "Ni": 0.058, "O": 0.071}, "rms_displacement_along_one_axis_at_0_K_Å": {"Zn": 0.04, "Ni": 0.035, "O": 0.051}, "rms_displacement_by_axis_at_298_K_Å": {"Zn": {"c": 0.072, "perpendicular to c": 0.072}, "Ni": {"c": 0.057, "perpendicular to c": 0.058}, "O": {"c": 0.07, "perpendicular to c": 0.071}}}, "ground_state": {"method": "r²SCAN+U", "program": "dft", "energy_above_hull_meV_per_atom": 0, "magnetic_order": "ferromagnetic"}, "notes_on_the_results": {"notes": ["With so small a gap the electrons are smeared by 0.15 eV, as a metal's are, which can put some of them across it.", "The band gap in r²SCAN+U is too small for Born charges, so the LO–TO splitting is left out near Γ, and the top of each band of modes may be too low. So may the highest frequency, and any gap between the bands may be too wide or not be real.", "The zone's boundary is listed only where a wave doubles the cell. The softest mode there has 51% of its kinetic energy on Ni, 28% on O and 21% on Zn.", "The spectrum has no gap wider than 6 cm⁻¹.", "The forces are those of its calculated ferromagnetic order at 0 K.", "The remaining notes are on the crystal's structure and ground state.", "The crystal's relaxation began in space group P-1 with 14 atoms in the primitive cell, and ended within 0.03 Å of the higher symmetry of space group I4_1/a."]}, "run_times": {"this_property": ["r²SCAN+U single point, 215 runs (spin-polarised): from 29 s (14 atoms, 480 k-points) to 5.6 min (28 atoms, 240 k-points) on 16 vCPUs, summing to 8.3 h.", "phonopy, phonon spectrum and thermal properties from given force constants (14 atoms): 3 s on 4 vCPUs (Intel Xeon).", "phonopy, phonon density of states from given force constants (14 atoms): 2 s on 4 vCPUs (Intel Xeon).", "phonopy, phonon dispersion from given force constants (14 atoms): 1 s on 4 vCPUs (Intel Xeon).", "Together these used 132 vCPU-hours."]}}